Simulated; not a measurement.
{"formula": "La2Sn2O7", "space_group": "Fd-3m", "property": "core-level shift in X-ray photoemission", "of": {"line": "Sn 3d", "reference": "white tin, in space group 141"}, "method": {"name": "r²SCAN without spin–orbit coupling, with a core electron taken out of one atom in a supercell of 88 atoms, and the valence electrons relaxed (ΔSCF). Our own script subtracts the reference crystal's result", "program": "VASP 6.6.1, with our DFT code and pydefect 0.10.1 for a charged supercell's images", "known_error": "In our tests on 16 lines of oxides with a gap, 11 shifts were 0.4 to 1.5 eV above the measured ones, by 1.1 on average, and the others, which were Ti's and those of the narrow-gap Bi₂O₂Se, were up to 0.8 below them."}, "notes": ["The hole leaves the supercell charged. The screening part includes a correction of +0.45 eV for its periodic images, with the electrons' permittivity of 4.2 that our DFT code gives in r²SCAN.", "Counted from the valence band's top, as the known error's measurements of such crystals are too, a shift tells as much of that top as of the atom's charge. Counted from the Fermi level, as most spectra are, the line would lie higher by up to that top's real distance from the conduction band. The top is r²SCAN's, whose error differs between kinds of state, so a small shift between two crystals with unlike tops may be the functional's.", "A positive shift is a higher binding energy than the reference's. The initial-state part is from the level's depth in the ground state, and the screening part is positive where the hole is screened less well than in the reference. Satellites, vibrations and surfaces are left out.", "The level's depth is from the crystal's own cell, and the screening part from two runs of the supercell with the same settings, with the hole and without. There the hole's atom is a species of its own, and the others may have softer PAW files.", "The reference was calculated at its measured structure.", "The remaining notes are on the crystal's structure and ground state.", "The gap in r²SCAN is typically 20 to 30% too narrow, by our tests."], "values": {"binding_energy_from_the_valence_band_top_eV": 484.02, "binding_energy_shift_eV": -0.88, "initial_state_part_eV": -2.64, "screening_part_eV": 1.76, "counted_from": "the valence band's top", "reference_counted_from": "the Fermi level"}, "structure": {"origin_choice": 2, "cell": {"a": 10.728}, "sites": [["La", "16c", 0, 0, 0], ["Sn", "16d", 0.5, 0.5, 0.5], ["O", "8a", 0.125, 0.125, 0.125], ["O", "48f", 0.4201, 0.125, 0.125]], "relaxed_in": "r²SCAN", "starting_structure": "a calculated one from the Materials Project"}, "ground_state": {"method": "r²SCAN", "program": "our DFT code", "energy_above_hull_meV_per_atom": 0, "magnetic_order": "none"}, "run_times": {"this_property": ["Our DFT code, r²SCAN DFPT permittivity and Born charges with their ground state (22 atoms, 3×3×3 k-mesh, 3×3×3 k-mesh for the density and further k-points of its own for the field's response): 14 s on 16 vCPUs (AMD EPYC).", "pydefect, image-charge correction: 2 s on 4 vCPUs (AMD EPYC).", "Its runs, timed or not, include those on its reference."]}}